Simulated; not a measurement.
{"formula": "CmZnPO", "space_group": "R-3m", "property": "refractive index and optical absorption", "method": {"name": "r²SCAN by independent particles, moved to HSE06's gap, without excitons, local fields, phonons or spin–orbit coupling", "program": "dft", "known_error": "We have no test on magnets, and in our tests on 54 other crystals with direct gaps over 1.2 eV, it missed the refractive index measured below the gap by 3% on average."}, "notes": ["In a magnet one shift for all transitions is crude, and those within an ion's own shell, which colour many such crystals, are missing. If p, d or f levels of Cm form a band edge, spin–orbit coupling mixes them, which can brighten a weak or forbidden transition, though not one that parity forbids, and can shrink the spread between polarisations. r²SCAN misplaces the f levels of Cm, so the transitions from or to them are unreliable.", "The onsets share the error of HSE06's gap. We have no test on such magnets, and in our tests on four magnetic dioxides of actinides HSE06 missed the measured gap by 0.3 eV on average.", "The remaining notes are on the crystal's structure and ground state.", "Nearly all the compounds of Cm from which the hull is built are copies of like elements' compounds, so a missing competing phase is likelier than usual.", "The gap in r²SCAN is typically 20 to 30% too narrow, by our tests.", "r²SCAN can choose the wrong magnetic order, or give one to a crystal that really has none."], "caution": "Some of these results are doubtful; see the notes after them.", "values": {"refractive_index_at_long_wavelengths": 2.87, "electronic_permittivity": 8.22, "refractive_index_at_589_nm": 3.16, "refractive_index_at_589_nm_by_polarisation": {"across c": 3.13, "along c": 3.23}, "birefringence_at_long_wavelengths": 0.056, "birefringence_at_589_nm": 0.105, "abbe_number": null, "onset_of_direct_absorption_at_1_per_μm_eV": 2.51, "onset_above_band_gap_eV": 0.67, "onset_of_direct_absorption_at_10_per_μm_eV": 2.96, "direct_absorption_at_589_nm_per_μm": 0.093, "efficiency_of_an_ideal_solar_cell_0.5_μm_thick_by_direct_absorption_percent": 11.3}, "structure": {"cell": {"a": 3.945, "c": 30.802}, "sites": [["Cm", "6c", 0, 0, 0.1186], ["Zn", "6c", 0, 0, 0.3038], ["P", "6c", 0, 0, 0.3862], ["O", "6c", 0, 0, 0.1946]], "relaxed_in": "r²SCAN", "starting_structure": "a calculated one, made by putting other elements into a structure from the Materials Project or the Crystallography Open Database, with its cell estimated from like compounds, by learned potentials and a fit to DFT's volumes"}, "ground_state": {"method": "r²SCAN", "program": "dft", "energy_above_hull_meV_per_atom": 0, "magnetic_order": "antiferromagnetic"}, "notes_on_the_results": {"notes": ["Every transition is moved up by 0.63 eV, which makes the least direct gap 1.90 eV, as in HSE06. The band gap in HSE06 is 1.85 eV, and without phonons nothing is absorbed between the two.", "The transition across r²SCAN's least direct gap is weak: its Kane energy 2|p|²/m is 0.04 eV, as a mean over polarisations (0.05 across c and 0.01 along c). That is summed over the 2 transitions within about 0.03 eV of the lowest. The first transition at that point whose mean Kane energy is 1 eV or more lies 0.68 eV higher.", "Direct absorption that is under 1 per μm, but can still matter in a thick piece, begins at the least direct gap of 1.90 eV.", "Some polarisation reaches 1 per μm at 2.45 eV, and at 2.59 eV all of them do, a spread of 0.14 eV. By axis, it is first reached at 2.51 eV across c and 2.52 eV along c.", "Up to 9 eV, the mean ε₂, smoothed by 0.1 eV, has a peak of 13 at 4.8 eV.", "Light of 589 nm lies above the direct gap, so the index there is the real part of a complex one, which we haven't tested and which can change fast with the wavelength. The mean index rises by 0.3337 from 656 to 486 nm, for an Abbe number of 6.5, which doesn't count, since the crystal absorbs at or near those wavelengths.", "Sunlight (AM1.5G) offers 18.4 mA/cm² above the band gap of 1.85 eV, of which a film 500 nm thick on a mirror, with no reflection at its front, absorbs 8.0 by direct transitions. With only the radiative loss of a perfect absorber with that gap, a film's efficiency would be 11.3%.", "The order of its spins splits polarisations that the given structure makes alike, so the spread of the onsets is unsure, and the birefringence may owe something to that order."]}, "run_times": {"this_property": ["HSE06 single point with band energies (16 atoms, 30 k-points, bands at 7 k-points, spin-polarised): 6.5 min on 16 vCPUs (Intel Xeon).", "r²SCAN single point with independent-particle optics, 2 runs (16 atoms, 144 k-points, spin-polarised): 15 s (1 k-point for the optics, 70 empty bands) and 12 min (104 empty bands, k·p interpolation between the k-points) on 16 vCPUs.", "Together these used 4.9 vCPU-hours."]}}